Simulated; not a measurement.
{"formula": "Al3.5Ni0.5C3", "space_group": "R-3m", "property": "random alloy", "of": {"alloy": "(Al1-xNix)4C3", "x": 0.125}, "method": {"name": "r²SCAN on a special quasirandom cell of 56 atoms, at 0 K and without the entropy of mixing; the gap is HSE06's without spin–orbit coupling, from that cell's highest filled level to its lowest empty one", "program": "The DFT code, and icet 4.0 for the arrangement", "known_error": "In our tests on 44 magnetic insulators of 3d metals, HSE06 missed the measured gap, mostly an edge of absorption, by 0.7 eV on average, and was usually too wide."}, "notes": ["The gap is that of one small arrangement, whose outermost levels may lie on a few atoms, so it can differ in a larger cell.", "HSE06 can hold up the moments of an open d shell, and open a false gap in a compound that is really a metal, or make a real gap far too wide.", "The cell holds only 4 Ni atoms, so it is a rough stand-in for a random alloy.", "The distances are means over each shared site's 4 nearest atoms.", "Ni is spread evenly over 2 kinds of site, though real atoms may prefer one.", "The formation energy is relative to fcc Al, ferromagnetic fcc Ni and graphite."], "caution": "Some of these results are doubtful; see the notes after them.", "structure": {"cell": {"a": 3.331, "c": 24.797}, "sites": [[{"Al": 0.875, "Ni": 0.125}, "6c", 0, 0, 0.1303], [{"Al": 0.875, "Ni": 0.125}, "6c", 0, 0, 0.295], ["C", "3a", 0, 0, 0], ["C", "6c", 0, 0, 0.2166]], "relaxed_in": "r²SCAN", "starting_structure": "one between the relaxed Al4C3 and Ni4C3, both begun in the structure of Al4C3, which is a measured one from the Crystallography Open Database"}, "values": {"band_gap_eV": 0.89, "mixing_energy_meV_per_atom": 88.0, "interaction_parameter_eV_per_shared_site": 1.407, "formation_energy_eV_per_atom": -0.027, "net_spin_moment_μB_per_atom": 0.07, "mean_sizes_of_spin_moments_in_atomic_spheres_μB": {"Ni": 0.72}, "density_g_per_cm3": 3.34, "volume_Å3_per_atom": 11.34, "volume_above_vegards_law_percent": 1.0, "mean_nearest_neighbour_distances_Å": {"Al–C": 2.05, "Ni–C": 2.06}}, "ground_state": {"method": "r²SCAN", "program": "dft", "energy_above_hull_meV_per_atom": 239}, "notes_on_the_results": {"notes": ["By a learned potential, Ni4C3 would distort in this structure and gain 50 meV per atom. Its energy and volume leave that out, while the alloy's cell was free to distort, so the mixing energy may be too low, and the departure from Vegard's law may be the distortion's.", "Among measured and predicted phases the hull is of Al4C3 (R-3m), Ni2Al3 (P-3m1) and C, and lies 151 meV per atom below the end members in this structure, from which the mixing energy is taken.", "The mixing energy takes the end members on the cell's own k-points, and would be 88.0 meV per atom with them on their usual meshes. In our tests on small cells of metals, the k-points left errors of up to 4 meV per atom in the mixing energy.", "Neither end member was found to have moments, and the cell was started with parallel spins on Ni. Another cell, which was started without spin, gave a mixing energy of 95.2 meV per atom, at x = 0.125. No other start was tried, so a lower state may exist.", "Of its spins, 1 of the 4 on Ni ended against the net moment, and 1 of the 4 on Ni had turned over.", "The structure is the supercell's average, in Al4C3's symmetry, and the atoms lie up to 0.33 Å from its sites. A learned potential took the relaxation's first steps, and DFT finished it."]}, "run_times": {"this_property": ["r²SCAN single point, 2 runs (7 atoms): 3 s (121 k-points, spin-polarised) and 3 s (578 k-points) on 4 vCPUs (AMD EPYC).", "r²SCAN relaxation (7 atoms, 121 k-points, 5 steps): 3 s on 4 vCPUs (AMD EPYC).", "r²SCAN single point with band energies, 2 runs (7 atoms, 121 k-points): 3 s (bands at 95 k-points) and 9 s (bands at 22 k-points) on 4 vCPUs.", "The learned potential PET-OMat, first guess at the structure, which DFT may not use (7 atoms): 7 s on 4 vCPUs (AMD EPYC).", "r²SCAN single point, 14 runs: from 4 s (7 atoms, 578 k-points, light settings) to 50 s (7 atoms, 1,200 k-points) on 4 vCPUs, summing to 4.2 min.", "r²SCAN single point, 3 runs: from 17 s (14 atoms, 392 k-points, spin-polarised, light settings) to 6.2 min (56 atoms, 150 k-points, spin-polarised) on 16 vCPUs (Intel Xeon), summing to 8.9 min.", "r²SCAN relaxation, 3 runs (7 atoms): from 8 s (256 k-points, 7 steps) to 25 s (722 k-points, 6 steps) on 4 vCPUs, summing to 41 s.", "r²SCAN relaxation, 3 runs (5 steps): from 10 s (7 atoms, 1,350 k-points) to 6.0 min (56 atoms, 72 k-points, spin-polarised) on 16 vCPUs, summing to 8.4 min.", "r²SCAN single point with band energies (7 atoms, 722 k-points, bands at 319 k-points): 25 s on 4 vCPUs (Intel Xeon).", "r²SCAN single point with band energies, 2 runs (56 atoms, 150 k-points, spin-polarised): 7.2 min (bands at 44 k-points) and 12 min (bands at 240 k-points) on 16 vCPUs (Intel Xeon).", "The learned potential PET-OMat, relaxations of the shaken end members, with the choice of their supercell (56 atoms): 58 s on 4 vCPUs (Intel Xeon).", "icet and the learned potential PET-OMat, search for a special quasirandom structure, and its relaxation to start DFT from (56 atoms): 34 s on 4 vCPUs (Intel Xeon).", "r²SCAN relaxation, unconverged, 4 runs (56 atoms, 72 k-points): from 3.2 min (6 steps) to 12 min (spin-polarised, 6 steps) on 16 vCPUs, summing to 22 min.", "HSE06 single point with band energies, 2 runs (56 atoms, 18 k-points, spin-polarised): 5.3 min (bands at 7 k-points) and 5.8 min (bands at 6 k-points) on 32 vCPUs (Intel Xeon).", "HSE06 single point (56 atoms, 18 k-points, spin-polarised): 5.0 min on 32 vCPUs (Intel Xeon).", "Together these used 25 vCPU-hours.", "Its runs, timed or not, include those on its pure end members."]}}